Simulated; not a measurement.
{"formula": "VPt2", "space_group": "Immm", "property": "relaxed structure and ground state", "method": {"name": "optB88-vdW", "program": "VASP 6.6.1", "in_general": "The crystal is relaxed with density functional theory in VASP, a plane-wave PAW code, using optB88-vdW, a nonlocal van der Waals functional, with spin. DFT starts from a learned potential's guess (PET-MAD or PET-OMat) where that lies near the starting structure, and from the starting structure too where the guess goes far. A few collinear magnetic orders are tried wherever a moment survives, and the relaxation keeps the starting symmetry unless such an order lowers it. All this is at 0 K, for perfectly ordered crystals, without zero-point energy, spin–orbit coupling or a Hubbard U. VASP gives the energies, forces and stresses, and our own optimiser moves the atoms and the cell, with the stress corrected for the finite cutoff."}, "structure": {"cell": {"a": 2.747, "b": 3.812, "c": 8.445}, "sites": [["V", "2a", 0, 0, 0], ["Pt", "4i", 0, 0, 0.3401]], "relaxed_in": "optB88-vdW", "starting_structure": "a measured one from the Crystallography Open Database", "before_relaxation": {"space_group": "Immm", "cell": {"a": 2.73, "b": 3.8, "c": 8.323}, "sites": [["V", "2a", 0, 0, 0], ["Pt", "4i", 0, 0, 0.341]]}}, "values": {"volume_Å3_per_atom": 14.74, "density_g_per_cm3": 16.57, "formation_energy_eV_per_atom": -0.558, "band_gap_eV": 0.0, "magnetic_order": "none"}, "measured": ["Measured at an unlisted temperature: a = 2.730 Å, b = 3.800 Å and c = 8.323 Å (Giessen and Grant, Journal of the Less-Common Metals 8, 114, 1965; COD 1538092). The relaxed volume is 2.4% larger. In the measured cell, the relaxed fractional coordinates put every atom within 0.01 Å of its measured place."], "notes_on_the_results": {"notes": ["Relaxed VPt₂: space group Immm, 3 atoms in the primitive cell, 14.74 Å³ per atom, 16.57 g/cm³", "Neighbours: V has 10 Pt (8 at 2.71 and 2 at 2.87 Å) and 2 V at 2.75 Å [cuboctahedron]. Pt has 7 Pt (1 at 2.70, 2 at 2.75 and 4 at 2.80 Å) and 5 V (4 at 2.71 and 1 at 2.87 Å) [cuboctahedron].", "Formation energy: −0.558 eV per atom, from bcc V (space group Im-3m) and fcc Pt (space group Fm-3m).", "Magnetism: no moments. No lower state came from starting with parallel or opposed spins.", "Band gap (optB88-vdW): none, so it is a metal. The density of states at the Fermi level, averaged over about 0.1 eV, is 0.72 per eV per atom."]}, "run_times": {"this_calculation": ["VASP, optB88-vdW single point, 15 runs (light settings): from 30 s (3 atoms, 576 k-points) to 3.0 min (6 atoms, 288 k-points, spin-polarised) on 16 vCPUs, summing to 19 min.", "The learned potential PET-OMat, finite-difference Hessian to precondition DFT's relaxation, 2 runs (3 atoms): 14 to 15 s each on 4 vCPUs (AMD EPYC).", "VASP, optB88-vdW relaxation, 2 runs (3 atoms): 2.0 min (480 k-points, 3 steps) and 4.9 min (2,560 k-points, 4 steps) on 16 vCPUs.", "VASP, optB88-vdW single point with band energies (3 atoms, 960 k-points, bands at 408 k-points): 68 s on 16 vCPUs (AMD EPYC).", "Together these used 7.2 vCPU-hours."]}}